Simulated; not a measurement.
{"formula": "Ni2TiGe", "space_group": "Fm-3m", "property": "pair of antisites", "of": {"defect": "two of Ge, Ni and Ti on each other's sites", "charge": 0}, "method": {"name": "r²SCAN supercell, relaxed in a fixed cell", "program": "dft", "known_error": "It wasn't checked against measurement; in our tests larger cells changed it by up to 0.52 eV, and may change it by more where the two atoms aren't neighbours or leave their sites."}, "caution": "Some of these results are doubtful; see the notes after them.", "structure": {"cell": {"a": 5.828}, "sites": [["Ni", "8c", 0.25, 0.25, 0.25], ["Ti", "4a", 0, 0, 0], ["Ge", "4b", 0.5, 0.5, 0.5]], "relaxed_in": "r²SCAN", "starting_structure": "a calculated one from the Alexandria database"}, "values": {"energy_to_exchange_two_nearby_atoms_eV": null}, "ground_state": {"method": "r²SCAN", "program": "dft", "energy_above_hull_meV_per_atom": 91, "magnetic_order": "none"}, "notes_on_the_results": {"notes": ["Its energy isn't settled. One Ni lies 4.8 Å away, about as far as the supercell reaches, yet its bond to one Ni, which is 4.1 Å from the defect, goes from 3.05 to 3.31 Å. So the distortion may be that of the defect and its copies together, and a lone one's may differ. In a supercell of 64 atoms that repeats every 10.1 Å, the calculation gave 1.19 eV for the exchange of Ni–Ti (2.52 Å). A lone swap's energy in this crystal may be very different, so nothing here counts as a value. A learned potential (PET-OMat) gave DFT its first guess."]}, "run_times": {"this_property": ["The learned potential PET-OMat, relaxations of a supercell with an antisite pair (64 atoms, 3 defect positions): 37 s on 16 vCPUs (AMD EPYC).", "r²SCAN relaxation in a fixed cell, 3 runs (64 atoms, 3×3×3 k-mesh): from 32 s (6 steps) to 84 s (11 steps) on 16 vCPUs (AMD EPYC), summing to 2.8 min.", "r²SCAN single point, 6 runs (64 atoms): from 47 s (3×3×3 k-mesh, spin-polarised) to 87 s (6×6×6 k-mesh) on 16 vCPUs, summing to 6.5 min.", "r²SCAN single point, 2 runs (4 atoms): 6 s (432 k-points) and 9 s (3,456 k-points) on 4 vCPUs (Intel Xeon).", "Together these used 2.7 vCPU-hours.", "Its runs, timed or not, include those on the perfect crystal."]}}